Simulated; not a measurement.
{"formula": "Ca6Sn2P", "space_group": "P-62m", "property": "relaxed structure and formation energy", "method": {"name": "r²SCAN", "program": "dft", "known_error": "On alloys and other crystals with few anions or none in our tests, it missed measured formation enthalpies by 0.05 eV per atom and volumes by 1.5% on average. Its competing phases and elements may have used any of our builds. Put on one zero, their energies agreed within 0.13 meV per atom in nine of ten, but about one magnetic run in fifty ended in another state."}, "notes": ["A learned potential took the relaxation's first steps, and DFT finished it. No distortion of lower symmetry was looked for, except any that an order of spins or orbitals brings, so the crystal may be unstable against one.", "The values with spin–orbit coupling rest on a further run, with no atom moved and the spins started along c. All the others leave it out.", "The hull is built from a list of measured and predicted phases of these elements, in the same method. Most of those were relaxed by a learned potential and then loosely by DFT, which in a few left the potential's cell as it was.", "The states at the Fermi level are averaged over about 0.1 eV.", "A label such as Ca1 counts that element's sites, in the structure's order.", "The formation energy is relative to fcc Ca, grey Sn and black P (measured enthalpies usually start from red P or else from white P, which lies higher).", "Our list of phases has no other structure of this formula, so none was compared.", "r²SCAN puts grey tin, the reference for Sn, about 0.1 eV per atom too far below white tin, the metal (against the real difference in Mehl et al., arXiv:2010.07168). So a metal's formation energy can be about 0.1 eV too high for each Sn atom, as our fit to measured intermetallics also finds, with a wide scatter. That changes its energy above the hull only where elemental Sn is a competing phase."], "caution": "Some of these results are doubtful; see the notes after them.", "structure": {"cell": {"a": 8.281, "c": 4.507}, "sites": [["Ca", "3f", 0.2482, 0, 0], ["Ca", "3g", 0.5901, 0, 0.5], ["Sn", "2c", "1/3", "2/3", 0], ["P", "1b", 0, 0, 0.5]], "relaxed_in": "r²SCAN", "before_relaxation": {"source": "a calculated one from the Alexandria database", "space_group": "P-62m", "cell": {"a": 8.331, "c": 4.48}, "sites": [["Ca", "3f", 0.2466, 0, 0], ["Ca", "3g", 0.5902, 0, 0.5], ["Sn", "2c", "1/3", "2/3", 0], ["P", "1b", 0, 0, 0.5]]}}, "values": {"formation_energy_eV_per_atom": -0.777, "energy_above_hull_meV_per_atom": 109, "cohesive_energy_eV_per_atom": 3.27, "band_gap_eV": 0.0, "states_at_fermi_level_per_eV_per_atom": 0.37, "unenhanced_sommerfeld_coefficient_mJ_per_K2_per_mol_of_atoms": 0.88, "density_g_per_cm3": 3.16, "volume_Å3_per_atom": 29.74, "magnetic_order": "ferromagnetic", "kind_of_order_is_decided_in_this_method": true, "net_moment_μB_per_formula_unit": 1.07, "formation_energy_with_spin_orbit_eV_per_atom": -0.778, "band_gap_with_spin_orbit_eV": 0.0, "states_at_fermi_level_with_spin_orbit_per_eV_per_atom": 0.38, "dimensions_of_bonding": 3, "is_polar": false, "nearest_neighbours_Å": {"Ca–P": 3.05, "Ca–Sn": 3.17}, "neighbours": {"Ca1": "2 P at 3.05 Å, 2 Sn at 3.17 Å and 8 Ca (2 at 3.56, 2 at 3.62 and 4 at 3.72 Å)", "Ca2": "4 Sn at 3.37 Å, 1 P at 3.39 Å and 6 Ca (2 at 3.62 and 4 at 3.72 Å)", "Sn": "9 Ca (3 at 3.17 and 6 at 3.37 Å)", "P": "9 Ca (6 at 3.05 and 3 at 3.39 Å) [PCa₉ tricapped trigonal prism]"}, "lowest_mixture_of_other_formulas": [{"formula": "Ca2Sn", "space_group": "Pnma", "share_of_atoms": 0.667, "formation_energy_eV_per_atom": -0.766, "structure_is_from": "the Materials Project"}, {"formula": "Ca5P3", "space_group": "P6_3/mcm", "share_of_atoms": 0.296, "formation_energy_eV_per_atom": -1.267, "structure_is_by_analogy": true}, {"formula": "Ca", "share_of_atoms": 0.037}], "energy_above_that_mixture_meV_per_atom": 109}, "notes_on_the_results": {"notes": ["DFT often gives a metal weak moments that the real one lacks, so this one's may not be real."]}, "run_times": {"relaxation_and_ground_state": ["The learned potential PET-MAD, first guess at the structure, which DFT may not use (9 atoms): 12 s on 4 vCPUs (AMD EPYC).", "r²SCAN single point, 9 runs (9 atoms): from 16 s (45 k-points, spin-polarised) to 73 s (396 k-points, spin-polarised) on 4 vCPUs (Intel Xeon), summing to 5.1 min.", "r²SCAN single point, 3 runs (18 atoms, spin-polarised, light settings): from 10 s (5×5×5 k-mesh) to 30 s (162 k-points) on 16 vCPUs (Intel Xeon), summing to 52 s.", "r²SCAN relaxation, 2 runs (9 atoms, 200 k-points): 6 s (5 steps) and 15 s (spin-polarised, 4 steps) on 16 vCPUs.", "r²SCAN single point with band energies (9 atoms, 396 k-points, bands at 98 k-points, spin-polarised): 28 s on 16 vCPUs (Intel Xeon).", "r²SCAN single point with density of states (9 atoms, 112 k-points, 896-point k-mesh for the density of states, spin-polarised): 30 s on 16 vCPUs (AMD EPYC).", "r²SCAN+SOC single point with density of states (9 atoms, 112 k-points, 896-point k-mesh for the density of states): 45 s on 16 vCPUs (Intel Xeon).", "Together these used 68 vCPU-minutes."]}}